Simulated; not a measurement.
{"formula": "CaZrSi2O7", "space_group": "C2", "property": "vacancy", "of": {"defect": "Si vacancy", "charge": 0}, "method": {"name": "r²SCAN supercell, relaxed in a fixed cell", "program": "dft", "known_error": "In 25 pure metals the vacancy's energy was 0.3 eV from the measured one on average and up to 1.1 eV off, and five vacancies other than O's in compounds with a gap were 0.2 to 1.1 eV too low; no alloy or metallic compound was checked, and of magnetic compounds only two oxides, whose O vacancies were 0.3 and 0.9 eV too high."}, "notes": ["It is in a supercell of 88 atoms that repeats every 10.5 Å.", "In the compound the chemical potential of Si is at most its element's, and wherever it is lower, the vacancy costs less by as much.", "Only the neutral defect was calculated, though in a crystal with a gap a charged one may cost less.", "The remaining notes are on the crystal's structure and ground state.", "The gap in r²SCAN is typically 20 to 30% too narrow, by our tests."], "caution": "Some of these results are doubtful; see the notes after them.", "structure": {"cell": {"a": 6.855, "b": 8.675, "c": 4.69, "beta": 101.52}, "sites": [["Ca", "2a", 0, 0, 0], ["Zr", "2a", 0, 0.6084, 0], ["Si", "4c", 0.2132, 0.2858, 0.4186], ["O", "2b", 0, 0.2338, 0.5], ["O", "4c", 0.1247, 0.7929, 0.2802], ["O", "4c", 0.1909, 0.4469, 0.2366], ["O", "4c", 0.235, 0.6464, 0.7872]], "relaxed_in": "r²SCAN", "starting_structure": "a measured one from the Crystallography Open Database"}, "values": {"formation_energy_with_its_atom_put_in_its_element_eV": 13.64, "element_as": "Si (space group Fd-3m)", "change_of_net_moment_muB": 0.0}, "ground_state": {"method": "r²SCAN", "program": "dft", "energy_above_hull_meV_per_atom": 9, "magnetic_order": "none"}, "notes_on_the_results": {"notes": ["With no atom moved, it would take 18.93 eV in a run without spin, and perhaps far less with spin.", "Relaxing moves the nearest atoms: 4 O by between 1.07 Å inwards and 0.40 Å outwards. That counts only the distance from the site, and the whole move is up to 1.74 Å. The distances that shorten by 0.4 Å or more, to under 3.6 Å, are 2 Ca–O from 3.10 to 2.35 Å, 2 O–O from 2.69 to 1.43 Å, 1 Ca–Si from 4.16 to 3.44 Å, 1 Ca–O from 4.58 to 3.17 Å, 1 O–Zr from 3.98 to 3.18 Å, 1 Ca–O from 4.06 to 3.21 Å and 4 more, which may include new bonds. One further Ca atom moves by 0.7 Å.", "The crystal's gap in r²SCAN is 5.37 eV, and the vacancy leaves 2.0 electrons in it, about 0.6 eV above the valence band, and 2.0 electrons in it, about 1.5 eV above the valence band, and 2.0 empty states in it, about 4.8 eV above the valence band. Further empty levels lie down to about 0.2 eV under the conduction band, and further filled levels lie up to about 0.3 eV above the valence band.", "A learned potential (PET-OMat) gave DFT its first guess. It also pushed the atoms around this vacancy to look for other minima, and the lowest that it reached in that way led DFT to a higher form. Ten further starting structures for DFT had a new bond or two between the vacancy's anions, or one anion moved into the empty site. One of the second kind gave the lowest form. Also relaxed: the same site from a starting structure with an anion in the empty site, 0.13 eV higher (its largest move is O's 1.55 Å, its shortest new contact is O–O at 1.41 Å and its highest filled level lies about 1.6 eV above the valence band); the same site from a starting structure with an anion in the empty site, 0.24 eV higher (its largest move is O's 1.55 Å, its shortest new contact is O–O at 1.42 Å and its highest filled level lies about 1.7 eV above the valence band); the same site from a starting structure with bonded anions, 0.32 eV higher (its largest move is O's 1.78 Å, its shortest new contact is O–O at 1.39 Å and its highest filled level lies about 1.1 eV above the valence band); the same site from a pushed guess, 0.49 eV higher; the same site from a starting structure with an anion in the empty site, 0.55 eV higher; the same site from a starting structure with bonded anions, 0.72 eV higher; the same site from a starting structure with bonded anions, 0.99 eV higher; the same site from a starting structure with bonded anions, 1.52 eV higher."]}, "run_times": {"this_property": ["The learned potential PET-OMat, relaxations of a supercell with a vacancy (87 atoms, 1 defect position): 1.9 min on 16 vCPUs (Intel Xeon).", "r²SCAN relaxation in a fixed cell, 13 runs (9 k-points): from 41 s (88 atoms, 7 steps) to 1.8 min (87 atoms, 16 steps) on 16 vCPUs, summing to 16 min.", "r²SCAN single point, 27 runs (87 atoms): from 25 s to 84 s (both of those: 9 k-points, spin-polarised) on 16 vCPUs, summing to 19 min.", "r²SCAN single point, 2 runs (11 atoms): 11 s (128 k-points) and 14 s (72 k-points) on 4 vCPUs (Intel Xeon).", "Together these used 9.8 vCPU-hours.", "Its runs, timed or not, include those on the perfect crystal, but not any shared ones behind its element's energy."]}}